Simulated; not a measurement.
{"formula": "HfCoAl2", "space_group": "Cmcm", "property": "relaxed structure and formation energy", "method": {"name": "r²SCAN", "program": "dft", "known_error": "On alloys and other crystals with few anions or none in our tests, it missed measured formation enthalpies by 0.05 eV per atom and volumes by 1.5% on average. Its competing phases and elements may have used any of our builds. Put on one zero, their energies agreed within 0.13 meV per atom in nine of ten, but about one magnetic run in fifty ended in another state."}, "notes": ["A learned potential took the relaxation's first steps, and DFT finished it. No distortion of lower symmetry was looked for, except any that an order of spins or orbitals brings, so the crystal may be unstable against one.", "The values with spin–orbit coupling rest on a further run, with no atom moved. All the others leave it out.", "The hull is built from a list of measured and predicted phases of these elements, in the same method. Most of those were relaxed by a learned potential and then loosely by DFT, which in a few left the potential's cell as it was.", "In our tests the cohesive energies of 22 transition metals missed by 0.4 eV per atom on average, and a compound carries its elements' errors in proportion.", "The states at the Fermi level are averaged over about 0.1 eV.", "The formation energy is relative to hcp Hf, ferromagnetic fcc Co (lower in r²SCAN than its usual form) and fcc Al.", "Our list of phases has no other structure of this formula, so none was compared.", "r²SCAN puts the magnetic metals Cr, Fe and Co too low in energy beside many of their compounds, so one that has been made can seem unstable, most of all where that element is among its competing phases. In our tests, the formation energies of CoSb, Co₂P, Zr₂Co, HfCo₂, FeGe, FeSi and Cr₃Si lay about 0.1 to 0.2 eV per atom above measured ones, but those of Pt's alloys with Cr or Fe (CrPt₃, FePt, FePt₃ and Fe₃Pt) lay about as far below."], "values": {"formation_energy_eV_per_atom": -0.515, "energy_above_hull_meV_per_atom": 20, "cohesive_energy_eV_per_atom": 5.08, "band_gap_eV": 0.0, "states_at_fermi_level_per_eV_per_atom": 0.45, "unenhanced_sommerfeld_coefficient_mJ_per_K2_per_mol_of_atoms": 1.06, "density_g_per_cm3": 7.93, "volume_Å3_per_atom": 15.25, "magnetic_order": "none", "formation_energy_with_spin_orbit_eV_per_atom": -0.516, "band_gap_with_spin_orbit_eV": 0.0, "states_at_fermi_level_with_spin_orbit_per_eV_per_atom": 0.45, "dimensions_of_bonding": 3, "is_polar": false, "nearest_neighbours_Å": {"Co–Al": 2.4, "Hf–Co": 2.59}, "neighbours": {"Hf": "3 Co (1 at 2.59 and 2 at 2.87 Å), 10 Al (4 at 2.90, 2 at 2.97 and 4 at 3.10 Å) and 2 Hf at 3.54 Å", "Co": "6 Al (2 at 2.40 and 4 at 2.45 Å) and 3 Hf (1 at 2.59 and 2 at 2.87 Å)", "Al": "3 Co (1 at 2.40 and 2 at 2.45 Å), 4 Al (1 at 2.62, 1 at 2.81 and 2 at 2.85 Å) and 5 Hf (2 at 2.90, 1 at 2.97 and 2 at 3.10 Å)"}, "shortest_distances_of_other_pairs_Å": {"Co–Co": 3.92}, "lowest_mixture_of_other_formulas": [{"formula": "Hf6Co7Al16", "space_group": "Fm-3m", "share_of_atoms": 0.483, "formation_energy_eV_per_atom": -0.536, "structure_is_from": "the Materials Project"}, {"formula": "Co2HfAl", "space_group": "Fm-3m", "share_of_atoms": 0.267, "formation_energy_eV_per_atom": -0.554, "structure_is_from": "the Materials Project"}, {"formula": "HfAl2", "space_group": "P6_3/mmc", "share_of_atoms": 0.25, "formation_energy_eV_per_atom": -0.512, "structure_is_from": "the Materials Project"}], "energy_above_that_mixture_meV_per_atom": 20}, "structure": {"cell": {"a": 3.963, "b": 9.323, "c": 6.605}, "sites": [["Hf", "4c", 0, 0.0682, 0.25], ["Co", "4c", 0, 0.7903, 0.25], ["Al", "8f", 0, 0.3538, 0.052]], "relaxed_in": "r²SCAN", "before_relaxation": {"source": "a calculated one from the Alexandria database", "space_group": "Cmcm", "cell": {"a": 3.988, "b": 9.36, "c": 6.659}, "sites": [["Hf", "4c", 0, 0.0685, 0.25], ["Co", "4c", 0, 0.7894, 0.25], ["Al", "8f", 0, 0.355, 0.052]]}}, "notes_on_the_results": {"notes": ["The relaxed crystal is itself among the listed phases, one from Alexandria.", "No lower state came from starting with parallel or opposed spins."]}, "run_times": {"relaxation_and_ground_state": ["The learned potential PET-OMat, first guess at the structure, which DFT may not use (8 atoms): 7 s on 4 vCPUs (AMD EPYC).", "r²SCAN single point, 8 runs (8 atoms): from 5 s (288 k-points, light settings) to 20 s (300 k-points, spin-polarised, light settings) on 4 vCPUs, summing to 93 s.", "r²SCAN single point, 4 runs (16 atoms, spin-polarised, light settings): from 14 s (150 k-points) to 18 s (144 k-points) on 16 vCPUs (AMD EPYC), summing to 64 s.", "r²SCAN relaxation (8 atoms, 288 k-points, 7 steps): 12 s on 16 vCPUs (AMD EPYC).", "r²SCAN relaxation (8 atoms, 800 k-points, 5 steps): 27 s on 4 vCPUs (Intel Xeon 6975P-C).", "r²SCAN single point with band energies (8 atoms, 400 k-points, bands at 330 k-points): 14 s on 4 vCPUs (Intel Xeon 6975P-C).", "r²SCAN single point with density of states (8 atoms, 240 k-points, 1,920-point k-mesh for the density of states): 16 s on 4 vCPUs (AMD EPYC).", "r²SCAN+SOC single point with density of states (8 atoms, 240 k-points, 1,920-point k-mesh for the density of states): 23 s on 16 vCPUs (AMD EPYC).", "Together these used 37 vCPU-minutes."]}}